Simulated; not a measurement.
{"formula": "Ba2RhSbO6", "space_group": "Fm-3m", "property": "plasma frequency and Fermi velocity", "method": {"name": "r²SCAN", "program": "The DFT code and BoltzTraP2 26.3.1", "known_error": "In our tests on 28 metals, its plasma frequencies missed the measured ones by 13% in the median and were mostly too high, most of all in the magnets Fe and FeSn, at 1.7 and 2.6 times the measured."}, "notes": ["BoltzTraP2 interpolated the bands from 2456 irreducible k-points. The sums over the Fermi surface are at 300 K, without spin–orbit coupling. The plasma frequency is Drude's, unscreened. All electrons are taken to have one mean free path λ, which isn't calculated. Correlations that make electrons heavier are left out."], "caution": "Some of these results are doubtful; see the notes after them.", "values": {"plasma_frequency_eV": 1.21, "rms_fermi_velocity_1e5_m_per_s": 1.89, "resistivity_times_mean_free_path_1e-16_ohm_m2": 91.4}, "structure": {"cell": {"a": 8.129}, "sites": [["Ba", "8c", 0.25, 0.25, 0.25], ["Rh", "4a", 0, 0, 0], ["Sb", "4b", 0.5, 0.5, 0.5], ["O", "24e", 0.2558, 0, 0]], "relaxed_in": "r²SCAN", "starting_structure": "a calculated one from the Alexandria database"}, "ground_state": {"method": "r²SCAN", "program": "dft", "energy_above_hull_meV_per_atom": 31, "magnetic_order": "none"}, "notes_on_the_results": {"notes": ["On their own k-mesh, these sums have 0.21 states per eV and atom at the Fermi level.", "In this method it has few carriers, whose number rests on a slight overlap of the bands, so these figures are only rough.", "The remaining notes are on the crystal's structure and ground state.", "The ground state's bands, in r²SCAN, touch or overlap only slightly, and that functional can close a real gap.", "Spin–orbit coupling takes the ground state's density of states at the Fermi level from 0.19 to 0.02 per eV per atom."]}, "run_times": {"this_property": ["r²SCAN single point with band energies, 3 runs (10 atoms, 7×7×7 k-mesh): from 10 s (bands at 29 k-points) to 17 s (bands at 72 k-points) on 4 vCPUs (AMD EPYC), summing to 41 s.", "r²SCAN single point with band energies, 9 runs (10 atoms, 7×7×7 k-mesh): from 8 s (bands at 364 k-points) to 18 s (bands at 1,228 k-points) on 16 vCPUs (AMD EPYC), summing to 2.2 min.", "BoltzTraP2, band interpolation and Boltzmann transport, 6 runs (10 atoms): from 5 s (4 bands, 29 irreducible k-points) to 2.2 min (4 bands, 2,456 irreducible k-points) on 4 vCPUs (AMD EPYC), summing to 2.9 min.", "Together these used 49 vCPU-minutes."]}}